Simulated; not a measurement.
{"formula": "Na2FeAlSi4O12", "space_group": "C2", "property": "altermagnetism and spin splitting", "method": {"name": "r²SCAN+U (U = 2.5 eV on Fe)", "program": "dft", "known_error": "Its classing of a given order agreed with a second analysis for all 137 antiferromagnets in our tests, so it is as sure as the calculated order and structure."}, "notes": ["The remaining notes are on the crystal's structure and ground state.", "In our tests on oxides, the gap in r²SCAN with a U missed measured ones by 0.5 eV on average, and was about as often too wide as too narrow.", "r²SCAN+U can choose the wrong magnetic order, or give one to a crystal that really has none."], "values": {"is_altermagnet": false, "largest_spin_moment_within_a_sphere_μB": 3.99}, "structure": {"cell": {"a": 9.547, "b": 8.676, "c": 5.275, "beta": 107.69}, "sites": [["Na", "2a", 0, 0, 0], ["Na", "2b", 0, 0.5987, 0.5], ["Fe", "2a", 0, 0.3961, 0], ["Al", "2b", 0, 0.2011, 0.5], ["Si", "4c", 0.2077, 0.891, 0.5142], ["Si", "4c", 0.211, 0.7084, 0.0212], ["O", "4c", 0.11, 0.2179, 0.8687], ["O", "4c", 0.1133, 0.3734, 0.3969], ["O", "4c", 0.136, 0.0584, 0.4504], ["O", "4c", 0.1442, 0.5392, 0.952], ["O", "4c", 0.1436, 0.7904, 0.2378], ["O", "4c", 0.1507, 0.8061, 0.7422]], "relaxed_in": "r²SCAN+U (U = 2.5 eV on Fe)", "starting_structure": "a calculated one from the Materials Project"}, "ground_state": {"method": "r²SCAN+U", "program": "dft", "energy_above_hull_meV_per_atom": 1, "magnetic_order": "antiferromagnetic"}, "notes_on_the_results": {"notes": ["In the calculated order, spins are opposed in all of the Fe–Fe pairs at 5.27 Å and in all at 6.45 Å. The real crystal's pattern can be another.", "It isn't an altermagnet, since a translation takes one spin's atoms to the other's, which makes the two spins' bands the same at every k-point. None of the orders that were searched is one."]}}